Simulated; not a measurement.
{"film": "amorphous In–Ga oxide (In:Ga = 3:1)", "defect": "one added H", "method": "Plane-wave PAW DFT in VASP 6.6.1, with the potentials In_d, Ga_d_GW, Zn, O and H, at 450 eV, in a periodic amorphous cell of about 72 metal atoms, made self-consistent at the one k-point (¼, ¼, ¼). Each run begins with a rough one in PBEsol, which in a charged cell gives a BRMIX warning, as it starts from neutral atoms. Every run is a single point at a structure that r²SCAN relaxed in our DFT code, in a cell that a learned potential had quenched. A defect's structure is a minimum from a search about one site. It needn't be the lowest there, nor its charge the stable one. The cell has one defect for about 100 O, and a uniform background cancels any charge. Its O are matched to the perfect film's by the least movement, which also names any vacant site, and a distance from the defect is from the nearest of that site and its H. r²SCAN and LAK are meta-GGAs, and HSE06 is a screened hybrid. A quadrupole coupling, as NMR sees it, is C_Q = eQV_zz/h, where V_zz is the largest principal value in size of the electric field gradient at the nucleus, with the atoms at rest and no spin. η is that tensor's asymmetry, from 0 to 1, and near 1 the sign of C_Q means little. Q is 2.85783 for ²H, −25.58 for ¹⁷O, 772 for ¹¹⁵In, 107 for ⁷¹Ga and 122 for ⁶⁷Zn, in mb (Pyykkö, Mol. Phys. 116, 1328, 2018), the last good to 8%. The cores are frozen, so their polarisation is left out. The atoms described are any H, any hydroxyl's O, the nearest metal to any H on metal and, where electrons are trapped, the nearby metal or pair of metals whose spheres gain most s electrons in r²SCAN. Beside an H, those must also match the metals that hold the electrons in our DFT code. If that leaves no O or no metal, the most changed one is added, which is that within 4 Å whose 1s level the defect moves most, up or down. In, Ga and Zn count as bonded to O within 2.65, 2.35 and 2.5 Å, and to H within 2.45, 2.2 and 2.25, and H to O within 1.3.", "film's_making": "The film is modelled by 8 cubic, periodic and stoichiometric cells of 180 atoms, with no surface and no hydrogen of their own. A learned potential cooled each from a melt, at 10 K/ps from 1,900 to 700 K, at no pressure. r²SCAN relaxed the cells to zero pressure, though a cube keeps a shear stress of about 1 GPa, and aged them: it put a vacancy (neutral, and +2) or a proton at each O, or a hydride beside each metal atom, relaxed, undid that and relaxed again, and kept any form that was over 0.04 eV lower with no O–O or metal–metal bond. A wider search can still find lower ones. A sputtered or ALD film isn't made so, and its structure may differ.", "known_errors": "Against PySCF's r²SCAN with all electrons in 11 small molecules, the gradients at In, Ga and Zn were on average 10 to 12% too small with the usual potentials, and 2 to 4% with semicore ones, which free the next s and p shells. With either they were about 4% too small at O, and 3% too large at H. In four cells of amorphous InGaZnO₄, semicore potentials raised In's by 10%, Ga's by 9% and Zn's by 4%. No value here is corrected for that. In five defects' cells with the usual potentials, a cutoff of 600 eV or four k-points moved an element's in r²SCAN by under 1% on average. No larger cell was tried, and no second code has repeated a film.", "lab_check": "Against seven measured couplings of Zn, Ga and O in crystalline oxides and hydroxides, r²SCAN's median miss was 20%, which misses our bar of 15%, LAK's 20% and HSE06's 18%. r²SCAN's were 20 to 26% too small at three Ga, 43% at the one Zn, and up to 17% too large at three O. With semicore potentials, which we tried afterwards, its median miss was 18%. We found none at In or H, or in a film.", "series": "Quadrupole couplings: added H atoms in amorphous In–Ga oxide (In:Ga = 3:1)", "cell": {"name": "cell 4, site 170", "atoms_with_no_defect": "In54 Ga18 O108", "side_Å": 13.26, "film's_density_g/cm³": 6.51}, "charge": "−1", "hydrogen_is": "H on metal", "atoms_within_4_Å_of_the_defect_or_described_below,_by_their_numbers_in_this_cell,_xyz_in_Å": "H 180: 0.00 0.00 0.00; In 42: 1.19 0.40 1.25; In 12: -0.41 -2.14 0.04; O 160: -0.11 -1.21 -1.84; In 3: 1.80 0.11 -1.67; O 76: -2.03 1.24 -1.00; O 170: -2.12 -1.27 0.75; O 166: 1.72 1.88 -0.43; O 98: 0.62 -1.62 2.07; O 77: -0.18 1.79 2.13; O 81: 2.68 -0.79 0.11; In 38: -1.45 2.62 0.52; In 27: -1.29 0.33 -2.78; O 116: 0.51 1.40 -3.03; In 20: -3.54 0.05 0.03; O 151: 1.32 -3.30 -0.49; O 93: -3.01 1.64 1.64; O 92: 2.32 1.04 2.87; In 49: 2.14 -2.94 1.37", "about_this_form": ["This form came from a search for H on metal, which usually isn't the lowest at this charge: in r²SCAN a hydroxyl beside a metal–metal bond is often lower."], "nuclei": [{"nucleus": "²H of atom 180", "is": "an H on metal", "neighbours_(and_how_many_O_each_metal_has)": "In at 1.77 Å (5 O), In at 2.18 Å (5 O); nearest O at 2.21 and 2.58 Å", "C_Q_MHz": {"r²SCAN": 0.045, "LAK": 0.047, "HSE06": 0.046}, "η": {"r²SCAN": 0.29, "LAK": 0.3, "HSE06": 0.3}}, {"nucleus": "¹⁷O of atom 166", "is": "the most changed O within 4 Å", "neighbours_(and_how_many_O_each_metal_has)": "In at 2.11 Å (6 O), In at 2.16 Å (6 O), In at 2.30 Å (5 O), In at 2.64 Å (6 O)", "from_the_defect_Å": 2.58, "in_the_perfect_film": "In at 2.13 Å (6 O), In at 2.18 Å (5 O), In at 2.20 Å (6 O)", "moved_from_there_Å": 0.19, "in_the_perfect_film_in_r²SCAN": {"C_Q_MHz": -3.49, "η": 0.73}, "C_Q_MHz": {"r²SCAN": -2.36, "LAK": -2.16, "HSE06": -2.58}, "η": {"r²SCAN": 0.57, "LAK": 0.54, "HSE06": 0.58}}, {"nucleus": "¹¹⁵In of atom 42", "is": "the nearest metal to an H on metal", "neighbours": "O at 2.07, 2.14, 2.23, 2.25 and 2.30 Å; H at 1.77 Å; nearest metal In at 3.00 Å", "from_the_defect_Å": 1.77, "in_the_perfect_film": "O at 2.08, 2.10, 2.11, 2.18 and 2.18 Å; nearest metal In at 3.05 Å", "moved_from_there_Å": 0.06, "in_the_perfect_film_in_r²SCAN": {"C_Q_MHz": 182, "η": 0.45}, "C_Q_MHz": {"r²SCAN": -329, "LAK": -332, "HSE06": -345}, "η": {"r²SCAN": 0.5, "LAK": 0.5, "HSE06": 0.49}}], "other_atoms_within_4_Å": {"columns": "the atom (and its neighbours), its distance from the defect in Å, C_Q in MHz in the perfect film in r²SCAN, the same here in r²SCAN, LAK and HSE06, and η here in r²SCAN", "rows": ["In 12 (5 O and 1 H, was 5 O) 2.18 404 355 353 369 0.18", "O 160 (In4) 2.20 -1.93 -2.10 -2.03 -2.22 0.69", "In 3 (6 O) 2.46 166 -187 -185 -198 0.80", "O 76 (In4) 2.58 3.04 3.08 2.95 3.16 0.65", "O 170 (In3) 2.58 4.43 4.53 4.09 4.86 0.18", "O 98 (In4, was In3) 2.70 3.85 -2.41 -2.29 -2.60 0.49", "O 77 (In3Ga) 2.79 2.32 2.67 2.56 2.80 0.72", "O 81 (In4) 2.80 4.56 4.45 4.14 4.70 0.50", "In 38 (6 O) 3.04 174 182 181 192 0.52", "In 27 (5 O) 3.08 189 206 203 218 0.71", "O 116 (In4) 3.38 3.40 3.05 2.85 3.20 0.54", "In 20 (6 O) 3.54 201 -225 -224 -236 0.93", "O 151 (In2Ga) 3.59 5.80 5.75 5.34 6.02 0.44", "O 93 (In4) 3.80 -1.89 -1.91 -1.74 -2.06 0.19", "O 92 (In2Ga2) 3.83 -3.35 -3.06 -2.95 -3.16 0.94", "In 49 (6 O) 3.88 -148 -173 -172 -181 0.24"]}, "run_times": ["r²SCAN ground state, with core levels and field gradients, in VASP, 2 runs (180 to 181 atoms): 552 to 708 s each on 16 vCPUs (AMD EPYC, Intel Xeon).", "LAK ground state, with core levels and field gradients, in VASP (181 atoms): 1,088 s on 16 vCPUs (AMD EPYC).", "HSE06 ground state, with core levels and field gradients, in VASP (181 atoms): 3,172 s on 16 vCPUs (Intel Xeon)."]}